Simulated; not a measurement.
{"formula": "Cr3Mn", "space_group": "P4/mmm", "property": "magnetic ordering temperature, exchange couplings and magnons", "method": {"name": "r²SCAN linear response, with a classical Monte Carlo", "program": "The DFT code and UppASD 6.0.2"}, "notes": ["The spins are turned slightly, with all the electrons free to relax, and the energy is mapped on E = −Σ J e·e over pairs of unit vectors, so a positive J favours parallel spins.", "The Curie–Weiss temperature is much rougher than an ordering temperature, and can have the wrong sign where couplings compete.", "A coupling's neighbours are the number of such pairs that an atom of its first site has, on average.", "An element's sites are numbered as they come in the structure.", "The remaining notes are on the crystal's structure and ground state.", "r²SCAN puts the magnetic metals Cr, Fe and Co too low in energy beside many of their compounds, so one that has been made can seem unstable, most of all where that element is among its competing phases.", "r²SCAN can give a metal moments that are too large, or that the real one lacks, and can choose the wrong order.", "r²SCAN's large moments on Cr made several metals' volumes over 5% too large in our tests."], "caution": "Some of these results are doubtful; see the notes after them.", "values": {"curie_temperature_K": 2540, "mean_field_temperature_K": 3590, "curie_weiss_temperature_K": -5690, "model_keeps_the_order": true, "magnon_bandwidth_meV": 798, "spin_wave_stiffness_meV_Å2": 9090, "exchange_stiffness_pJ_per_m": 57, "mean_spins_with_what_they_induce_μB": {"Cr1": 2.84, "Cr2": 2.8, "Mn": 3.6}, "chief_couplings": [{"pair": "Cr1–Cr2", "distance_Å": 2.59, "neighbours": 8, "spins": "opposed", "J_meV": -171.9}, {"pair": "Cr2–Mn", "distance_Å": 2.61, "neighbours": 4, "spins": "opposed", "J_meV": -75.8}, {"pair": "Cr2–Mn", "distance_Å": 4.97, "neighbours": 12, "spins": "opposed", "J_meV": -12.0}, {"pair": "Cr2–Cr2", "distance_Å": 2.99, "neighbours": 5, "spins": "parallel", "J_meV": -35.8}, {"pair": "Cr2–Cr2", "distance_Å": 3.05, "neighbours": 1, "spins": "parallel", "J_meV": -66.5}, {"pair": "Cr1–Cr1", "distance_Å": 2.99, "neighbours": 4, "spins": "parallel", "J_meV": -26.9}, {"pair": "Mn–Mn", "distance_Å": 2.99, "neighbours": 4, "spins": "parallel", "J_meV": -48.6}, {"pair": "Cr1–Mn", "distance_Å": 3.02, "neighbours": 2, "spins": "parallel", "J_meV": -74.0}, {"pair": "Cr1–Mn", "distance_Å": 4.25, "neighbours": 8, "spins": "parallel", "J_meV": -15.6}]}, "structure": {"cell": {"a": 2.99, "c": 6.034}, "sites": [["Cr", "1a", 0, 0, 0], ["Cr", "2h", 0.5, 0.5, 0.2473], ["Mn", "1b", 0, 0, 0.5]], "relaxed_in": "r²SCAN", "starting_structure": "a calculated one from the Alexandria database"}, "ground_state": {"method": "r²SCAN", "program": "dft", "energy_above_hull_meV_per_atom": 23, "magnetic_order": "ferrimagnetic"}, "notes_on_the_results": {"notes": ["Its ordering temperature is far above any that has been measured, so it is probably much too high.", "In this calculation it is a metal.", "All of one atom's couplings add up to: Cr1 +1150, Cr2 +904, Mn +335 meV. In such a sum each counts as positive where it favours this order. The model fades them out between 12 and 24 Å, and each sum is of the faded ones, though the chief couplings are given whole. In the model, parallel spins lie 1170 meV per spin above this order, with the structure held.", "In the model this order is stable against every small turn, so no spiral, canting or other order lies lower.", "Couplings that oppose this order cancel 43% of those that favour it. The Monte Carlo's figure is sensitive to errors in that share. In a ferrimagnet the Curie–Weiss temperature describes only the susceptibility far above the transition, and says little about the transition itself.", "The magnons are from linear spin-wave theory without anisotropy. The higher magnons would be broadened by the electrons' spin flips.", "The response is on a k-mesh of 1,600 points, with a smearing of 0.1 eV.", "A metal's distant couplings converge slowly. In our test on 142 metals of up to 16 atoms, by the force theorem, a k-mesh 1.5 times as fine, with the couplings faded out by 36 Å, changed the mean-field temperature by a median 1%. It changed those stiffnesses and magnon speeds that we would give as values by a median 3%, and one in ten by over 14%, and it reversed the order's stability against small turns in 9 of the metals."]}, "run_times": {"this_property": ["r²SCAN single point (4 atoms, 294 k-points, spin-polarised, light settings): 7 s on 4 vCPUs (AMD EPYC).", "r²SCAN single point with exchange couplings (4 atoms, 1,600 k-points, spin-polarised): 6.4 min on 4 vCPUs (Intel Xeon).", "UppASD, classical Heisenberg Monte Carlo temperature scan with the model's ground state and spin waves (4 spins and 8,564 couplings per cell, supercells of some thousands of spins): 14 min on 4 vCPUs (AMD EPYC).", "Together these used 84 vCPU-minutes."]}}